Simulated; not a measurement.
{"formula": "Rb3CeF6", "space_group": "Fm-3m", "property": "effective masses", "method": {"name": "r²SCAN+U without spin–orbit coupling or phonons, as the bare bands' conductivity masses, averaged over each edge's carriers at 300 K", "program": "The DFT code and BoltzTraP2 26.3.1"}, "notes": ["The distance to the next band is the least at one k-point, among the states within 0.1 eV of the edge.", "A density-of-states mass is that of one band with both spins which would hold as many carriers.", "The moments are held in their order, which a real crystal may have lost at 300 K. Another order, even of nearly the same energy, can halve or double a heavy mass.", "Values are capped at 50 mₑ. A heavier mass is only rough, and the interpolation's noise can make it far too light.", "These masses can depend strongly on the U, and with the same U two codes differed by a quarter in one of our tests. Real carriers in such a crystal may hop as small polarons, which are left out.", "The remaining notes are on the crystal's structure and ground state.", "A real form can lie above another if it is made at high pressure or temperature. DFT can also misrank two forms, as r²SCAN puts rutile above anatase, and hcp Co above bcc.", "In our tests on UO₂, CeO₂ and CeF₃, the gap in r²SCAN+U was about 1 to 3 eV too narrow (against the measured gaps in Chen and Kaltsoyannis, J. Phys. Chem. C 126, 11426, 2022; Lukens et al., Chemical Science, 2023; and Itoh et al., Journal of Luminescence, 2009).", "r²SCAN+U can choose the wrong magnetic order, or give one to a crystal that really has none."], "caution": "Some of these results are doubtful; see the notes after them.", "values": {"electron_mass_mₑ": 0.56, "electron_density_of_states_mass_mₑ": 0.46, "effective_density_of_conduction_states_at_300_K_per_cm3": 7.9e+18, "conduction_bottom_at": "Γ", "distance_to_the_next_conduction_band_of_its_spin_eV": 0.99, "distance_to_the_conduction_bottom_of_the_other_spin_eV": 0.02, "hole_mass_mₑ": "over 50", "hole_density_of_states_mass_mₑ": 29, "effective_density_of_valence_states_at_300_K_per_cm3": 4e+21, "valence_top_at": "W", "distance_to_the_next_valence_band_of_its_spin_eV": "over 3", "distance_to_the_valence_top_of_the_other_spin_eV": "over 3"}, "structure": {"cell": {"a": 9.819}, "sites": [["Rb", "4a", 0, 0, 0], ["Rb", "8c", 0.25, 0.25, 0.25], ["Ce", "4b", 0.5, 0.5, 0.5], ["F", "24e", 0.2679, 0, 0]], "relaxed_in": "r²SCAN+U (U = 1 eV on Ce)", "starting_structure": "a calculated one from the Materials Project"}, "ground_state": {"method": "r²SCAN+U", "program": "dft", "energy_above_hull_meV_per_atom": 106, "magnetic_order": "ferromagnetic", "kind_of_order_is_decided_in_this_method": false}, "notes_on_the_results": {"notes": ["The valence band comes within 0.02 eV of its top at Γ too.", "Holes, whose edge lies at W: 7900 mₑ in all directions. Their band comes within 0.02 eV of that edge at Γ, where the gap counts as direct. Their density-of-states mass, that of one band with both spins which would hold as many carriers as all their valleys do, is 29.2 mₑ. At the edge's own wavevector, the next band of its spin lies 4.81 eV lower. Among the states within 0.1 eV of the edge, that vertical distance falls to about 4.79 eV. The other spin's edge lies about 4.75 eV lower.", "The gap of these bands, 1.34 eV, is well under HSE06's, 2.76, so their edges may be other states than the real ones, or have other shapes.", "The conduction band may be cerium's 4f, which r²SCAN misplaces.", "The remaining notes are on the crystal's structure and ground state.", "Another structure of this formula, one from Alexandria in space group P2_1/c, lies 80 meV per atom below the crystal.", "The magnetic order is undecided, since the lowest states are too close to rank with confidence."], "on_the_method": {"known_error": "We have no test on magnets or on bands as narrow as its holes', whose masses depend strongly on the functional and the U, and whose real carriers often hop as small polarons."}}, "run_times": {"this_property": ["r²SCAN+U single point with band energies, 3 runs (10 atoms, 6×6×6 k-mesh, spin-polarised): from 21 s (bands at 1 k-point) to 29 s (bands at 24 k-points) on 4 vCPUs (AMD EPYC), summing to 78 s.", "r²SCAN+U single point with band energies, 3 runs (10 atoms, 6×6×6 k-mesh, spin-polarised): from 18 s (bands at 54 k-points) to 37 s (bands at 320 k-points) on 16 vCPUs (AMD EPYC), summing to 80 s.", "BoltzTraP2, band interpolation and Boltzmann transport (10 atoms, 3 bands, 54 irreducible k-points): 3 s on 4 vCPUs (AMD EPYC).", "Together these used 27 vCPU-minutes."]}}